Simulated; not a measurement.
{"material": "Cu(001) on SiO₂(110) (rutile structure)", "family": "metal films on oxides and halides", "design": {"metal": "Cu(001)", "substrate": "r-SiO2(110)"}, "interface": "Cu(001) on SiO₂(110) (rutile structure)", "metal_structure": "fcc", "model": "A clean film on a clean face, at 0 K. It is strained to a common cell with at least six of its atoms to a layer, and never to a smaller one or a multiple of that, even where the two lattices match, so it usually meets the face at many different sites. The work of adhesion is the work to part them, or twice the metal's surface energy if that is less. The contact angle follows from it by the Young–Dupré equation.", "method": "r²SCAN+rVV10 with PAW at 450 eV, in the DFT code. The learned potential PET-MAD searched for the face's reconstruction and the film's placing, and DFT relaxed the lowest that it found, with the ceramic's lower half held and the film's outer layers rigid. There is no dipole correction. The ceramic's surface energy is the mean for slabs of six and of seven layers, which give 1.68 and 1.69 J/m², by r²SCAN+rVV10, with its own PAW datasets and a smooth cutoff centred on 540 eV. Those two had every atom free, 0.05 eV of smearing and a dipole correction. Each material's crystal, the ceramic's surface energy, the metal's and an insulator's band edges were calculated once beforehand, and aren't among this design's timed runs. The crystals and edges are from the DFT code, and a surface energy whose method isn't given above is from the DFT code.", "check_against_measurements": {"summary": "The work of adhesion was compared with published wetting, mostly read at second hand (Harding 1970, Ogino 1973, Li 1992, Gladkikh 2015, and others). Nearly all is of liquid drops, whose works were divided by 0.78, the median ratio of the liquids' measured tensions to the calculated surface energies. On 46 pairs, changes were 0.73 J/m² off, against 0.84 for predicting none, but changes of substrate alone were no better than predicting none, and Fe, Co and Ni on silica came out about 1 J/m² too low. So the least change is supported only for a change of metal. A single contact angle, fitted to all pairs, does better, at 0.60. Pairs that reacted in the laboratory were left out, though some are allowed here, such as Ti on MgO. The angle was not scored, and the height and the barrier are unchecked. Three pairs that were found later, on Y₂O₃ and BaTiO₃, were missed by 0.4 to 0.6 J/m², and leave those figures nearly as they are. Only 16 of the listed crystals were compared, so the rest are unchecked, as are films of Sb, Bi and compounds.", "properties": {"work of adhesion": {"bar": "missed, with an error in a change of 0.73 J/m² where at most 0.45 was allowed, and 73% of signs right where 80% were needed", "least_change_taken_as_resolved": "0.8 J/m²"}}, "failed": {"a work of adhesion's change between two substrates": "an error in a change of 0.68 J/m², against a bar of 0.45 and 0.60 for predicting no change"}}, "caution": "Some of these results are doubtful; see the notes after them.", "work_of_adhesion_J_per_m2": 1.07, "work_to_part_J_per_m2": 1.07, "work_to_part_before_sides_relax_J_per_m2": 2.15, "work_to_part_by_PET_MAD_J_per_m2": 0.72, "given_back_as_sides_relax_J_per_m2": {"film": 0.05, "ceramic": 1.03}, "contact_angle_degrees": 118, "metal_surface_energy_J_per_m2": 2.02, "ceramic_surface_energy_mean_of_both_faces_J_per_m2": 1.68, "first_layer_above_highest_ceramic_atom_angstrom": 1.88, "first_layer_to_nearest_ceramic_atom": {"Cu–O": {"least_angstrom": 1.97, "mean_angstrom": 2.55, "film_atoms": 13, "film_atoms_near_the_least": 6, "near_means_within_angstrom": 0.35}, "Cu–Si": {"least_angstrom": 2.55, "mean_angstrom": 3.25, "film_atoms": 13, "film_atoms_near_the_least": 2, "near_means_within_angstrom": 0.35}}, "in_the_top_angstrom_of_a_cell_of_the_bare_face": "1 O and 1 Si", "area_angstrom2": 78.8, "film_principal_strains": [0.0014, -0.0456], "angle_as_laid_between_film_shortest_in_plane_bond_and_face_shortest_repeat_degrees": 21.9, "k_mesh": [3, 3, 1], "electron_barrier_with_HSE06_edges_eV": 3.42, "ceramic_HSE06_gap_on_its_mesh_eV": 7.74, "barrier_range_over_the_middle_atoms_eV": 3.46, "barrier_definition": "The bulk's HSE06 conduction edge, lined up on the electrostatic potential at the slab's middle atoms, less the slab's r²SCAN+rVV10 Fermi level. The range is the span of those atoms' line-ups. That span is between single sites of a thin, relaxed slab, and isn't the mean's error. In 173 test designs the innermost atoms alone moved the mean by at most about 0.25 eV.", "bulk_HSE06_and_r2SCAN_edges_seconds_on_16_CPUs": 4, "crystals": ["SiO₂ is indexed in P42/mnm, with a = 4.175 Å, c = 2.668 Å, as DFT relaxed it. It started from the Crystallography Open Database's entry 9005796, which PET-MAD relaxed first."], "structure_relaxed_by_PET_MAD": {"cell_angstrom": [[-5.905, -5.336, 0.0], [5.905, -8.004, 0.0], [0.0, 0.0, 26.813]], "elements": ["O", "O", "O", "O", "O", "Si", "Si", "Si", "Si", "Si", "O", "O", "O", "O", "O", "O", "O", "O", "O", "O", "Si", "Si", "Si", "Si", "Si", "O", "O", "O", "O", "O", "O", "O", "O", "O", "O", "Si", "Si", "Si", "Si", "Si", "O", "O", "O", "O", "O", "O", "O", "O", "O", "O", "Si", "Si", "Si", "Si", "Si", "O", "O", "O", "O", "O", "O", "O", "O", "O", "O", "Si", "Si", "Si", "Si", "Si", "O", "O", "O", "O", "O", "O", "O", "O", "O", "O", "Si", "Si", "Si", "Si", "Si", "O", "O", "O", "O", "O", "Cu", "Cu", "Cu", "Cu", "Cu", "Cu", "Cu", "Cu", "Cu", "Cu", "Cu", "Cu", "Cu", "Cu", "Cu", "Cu", "Cu", "Cu", "Cu", "Cu", "Cu", "Cu", "Cu", "Cu", "Cu", "Cu", "Cu", "Cu", "Cu", "Cu", "Cu", "Cu", "Cu", "Cu", "Cu", "Cu", "Cu", "Cu", "Cu", "Cu", "Cu", "Cu", "Cu", "Cu", "Cu", "Cu", "Cu", "Cu", "Cu", "Cu", "Cu", "Cu"], "positions_angstrom": [[2.952, -5.339, 5.5], [-2.952, -8.007, 5.5], [-2.952, -5.339, 5.5], [-2.952, -2.671, 5.5], [2.952, -8.007, 5.5], [2.953, -4.005, 6.499], [-2.952, -6.673, 6.499], [-2.952, -4.005, 6.499], [2.953, -9.341, 6.499], [2.953, -6.673, 6.499], [1.089, -4.004, 6.539], [-4.816, -6.672, 6.539], [1.089, -12.008, 6.539], [1.089, -9.34, 6.539], [1.089, -6.672, 6.539], [-1.088, -9.34, 6.538], [-1.088, -6.672, 6.538], [-1.088, -4.004, 6.538], [-1.088, -1.336, 6.538], [4.817, -6.672, 6.538], [0.0, -10.674, 6.781], [0.0, -8.006, 6.781], [0.0, -5.338, 6.781], [0.0, -2.67, 6.781], [0.0, -0.002, 6.781], [2.953, -5.337, 7.809], [-2.952, -8.004, 7.809], [-2.952, -5.337, 7.809], [-2.952, -2.669, 7.809], [2.953, -8.004, 7.809], [-0.0, -10.672, 8.478], [-0.0, -8.004, 8.478], [-0.0, -5.336, 8.478], [-0.0, -2.668, 8.478], [-0.0, -0.001, 8.478], [-0.0, -9.338, 9.617], [-0.0, -6.67, 9.617], [-0.0, -4.002, 9.617], [-0.0, -1.334, 9.617], [0.0, -12.006, 9.617], [-1.806, -9.338, 9.617], [-1.806, -6.67, 9.617], [-1.806, -4.002, 9.617], [4.099, -9.338, 9.617], [4.099, -6.67, 9.617], [1.806, -4.002, 9.617], [-4.099, -6.67, 9.617], [-4.099, -4.002, 9.617], [1.806, -9.338, 9.617], [1.806, -6.67, 9.617], [2.952, -5.336, 9.617], [-2.952, -8.004, 9.617], [-2.952, -5.336, 9.617], [-2.952, -2.668, 9.617], [2.952, -8.004, 9.617], [0.0, -10.671, 10.782], [-0.002, -8.006, 10.783], [-0.0, -5.335, 10.784], [-0.002, -2.669, 10.782], [-0.002, -0.001, 10.786], [2.954, -5.335, 11.48], [-2.952, -8.004, 11.482], [-2.951, -5.334, 11.478], [-2.951, -2.668, 11.489], [2.952, -8.005, 11.479], [2.954, -4.0, 12.707], [-2.952, -6.67, 12.691], [-2.951, -3.998, 12.704], [2.95, -9.339, 12.707], [2.952, -6.668, 12.689], [1.102, -3.999, 12.716], [-4.803, -6.672, 12.712], [1.1, -12.004, 12.717], [1.099, -9.338, 12.72], [1.101, -6.671, 12.712], [-1.101, -9.339, 12.719], [-1.1, -6.668, 12.715], [-1.098, -4.0, 12.725], [-1.1, -1.336, 12.724], [4.803, -6.667, 12.715], [-0.001, -10.673, 12.471], [0.0, -8.003, 12.474], [0.001, -5.336, 12.476], [0.002, -2.668, 12.471], [-0.0, -0.0, 12.481], [2.938, -5.34, 13.779], [-2.939, -7.997, 13.783], [-2.957, -5.338, 13.768], [-2.959, -2.669, 13.8], [2.958, -7.999, 13.77], [0.47, -14.407, 15.9], [-0.367, -12.188, 15.895], [-1.239, -9.96, 15.896], [-2.215, -7.722, 15.773], [2.766, -13.394, 15.789], [1.837, -11.084, 15.798], [0.91, -8.848, 15.909], [0.041, -6.634, 15.907], [5.09, -12.422, 15.909], [4.191, -10.179, 15.835], [-2.661, -13.221, 15.788], [-3.6, -10.89, 15.771], [1.334, -16.643, 15.887], [-0.19, -16.069, 17.697], [-1.114, -13.808, 17.666], [-2.013, -11.559, 17.65], [-2.904, -9.302, 17.649], [2.115, -15.046, 17.652], [1.222, -12.792, 17.663], [0.304, -10.54, 17.689], [-0.661, -8.267, 17.68], [4.332, -14.026, 17.659], [3.442, -11.767, 17.651], [2.565, -9.505, 17.652], [1.673, -7.246, 17.658], [0.763, -5.003, 17.679], [0.507, -14.431, 19.533], [-0.401, -12.173, 19.533], [-1.31, -9.916, 19.533], [-2.218, -7.658, 19.533], [2.778, -13.405, 19.533], [1.87, -11.147, 19.533], [0.961, -8.89, 19.533], [0.053, -6.632, 19.533], [5.049, -12.378, 19.533], [4.141, -10.121, 19.533], [-2.672, -13.199, 19.533], [-3.581, -10.942, 19.533], [1.416, -16.688, 19.533], [-0.174, -16.073, 21.313], [-1.083, -13.815, 21.313], [-1.991, -11.558, 21.313], [-2.9, -9.3, 21.313], [2.097, -15.046, 21.313], [1.188, -12.789, 21.313], [0.28, -10.532, 21.313], [-0.628, -8.274, 21.313], [4.368, -14.02, 21.313], [3.46, -11.763, 21.313], [2.551, -9.505, 21.313], [1.643, -7.248, 21.313], [0.734, -4.99, 21.313]]}, "structure_relaxed_by_DFT": {"cell_angstrom": [[-5.905, -5.336, 0.0], [5.905, -8.004, 0.0], [0.0, 0.0, 26.813]], "elements": ["O", "O", "O", "O", "O", "Si", "Si", "Si", "Si", "Si", "O", "O", "O", "O", "O", "O", "O", "O", "O", "O", "Si", "Si", "Si", "Si", "Si", "O", "O", "O", "O", "O", "O", "O", "O", "O", "O", "Si", "Si", "Si", "Si", "Si", "O", "O", "O", "O", "O", "O", "O", "O", "O", "O", "Si", "Si", "Si", "Si", "Si", "O", "O", "O", "O", "O", "O", "O", "O", "O", "O", "Si", "Si", "Si", "Si", "Si", "O", "O", "O", "O", "O", "O", "O", "O", "O", "O", "Si", "Si", "Si", "Si", "Si", "O", "O", "O", "O", "O", "Cu", "Cu", "Cu", "Cu", "Cu", "Cu", "Cu", "Cu", "Cu", "Cu", "Cu", "Cu", "Cu", "Cu", "Cu", "Cu", "Cu", "Cu", "Cu", "Cu", "Cu", "Cu", "Cu", "Cu", "Cu", "Cu", "Cu", "Cu", "Cu", "Cu", "Cu", "Cu", "Cu", "Cu", "Cu", "Cu", "Cu", "Cu", "Cu", "Cu", "Cu", "Cu", "Cu", "Cu", "Cu", "Cu", "Cu", "Cu", "Cu", "Cu", "Cu", "Cu"], "positions_angstrom": [[2.952, -5.339, 5.5], [-2.952, -8.007, 5.5], [-2.952, -5.339, 5.5], [-2.952, -2.671, 5.5], [2.952, -8.007, 5.5], [2.953, -4.005, 6.499], [-2.952, -6.673, 6.499], [-2.952, -4.005, 6.499], [2.953, -9.341, 6.499], [2.953, -6.673, 6.499], [1.089, -4.004, 6.539], [-4.816, -6.672, 6.539], [1.089, -12.008, 6.539], [1.089, -9.34, 6.539], [1.089, -6.672, 6.539], [-1.088, -9.34, 6.538], [-1.088, -6.672, 6.538], [-1.088, -4.004, 6.538], [-1.088, -1.336, 6.538], [4.817, -6.672, 6.538], [0.0, -10.674, 6.781], [0.0, -8.006, 6.781], [0.0, -5.338, 6.781], [0.0, -2.67, 6.781], [0.0, -0.002, 6.781], [2.953, -5.337, 7.809], [-2.952, -8.004, 7.809], [-2.952, -5.337, 7.809], [-2.952, -2.669, 7.809], [2.953, -8.004, 7.809], [-0.0, -10.672, 8.478], [-0.0, -8.004, 8.478], [-0.0, -5.336, 8.478], [-0.0, -2.668, 8.478], [-0.0, -0.001, 8.478], [0.0, -9.338, 9.617], [0.0, -6.67, 9.617], [0.0, -4.002, 9.617], [0.0, -1.334, 9.617], [0.0, -12.006, 9.617], [-1.806, -9.338, 9.617], [-1.806, -6.67, 9.617], [-1.806, -4.002, 9.617], [4.099, -9.338, 9.617], [4.099, -6.67, 9.617], [1.806, -4.002, 9.617], [-4.099, -6.67, 9.617], [-4.099, -4.002, 9.617], [1.806, -9.338, 9.617], [1.806, -6.67, 9.617], [2.952, -5.336, 9.617], [-2.952, -8.004, 9.617], [-2.952, -5.336, 9.617], [-2.952, -2.668, 9.617], [2.952, -8.004, 9.617], [0.002, -10.657, 10.755], [0.0, -8.003, 10.764], [0.0, -5.337, 10.765], [-0.002, -2.682, 10.755], [0.0, 0.0, 10.7], [2.958, -5.332, 11.44], [-2.955, -8.008, 11.442], [-2.948, -5.335, 11.444], [-2.95, -2.667, 11.46], [2.951, -8.004, 11.445], [2.954, -4.002, 12.663], [-2.985, -6.672, 12.646], [-2.978, -3.999, 12.664], [2.981, -9.34, 12.666], [2.988, -6.668, 12.646], [1.106, -3.992, 12.662], [-4.787, -6.702, 12.717], [1.118, -11.978, 12.727], [1.11, -9.343, 12.674], [1.111, -6.668, 12.662], [-1.103, -9.346, 12.663], [-1.109, -6.673, 12.662], [-1.108, -3.996, 12.674], [-1.114, -1.36, 12.732], [4.791, -6.638, 12.721], [0.006, -10.708, 12.448], [0.006, -8.009, 12.49], [-0.004, -5.331, 12.493], [-0.003, -2.632, 12.447], [0.005, 0.001, 13.297], [2.927, -5.331, 13.733], [-2.925, -8.008, 13.738], [-2.956, -5.342, 13.72], [-2.951, -2.668, 13.777], [2.959, -7.997, 13.723], [0.422, -14.403, 15.573], [-0.36, -12.238, 15.574], [-1.259, -10.012, 15.705], [-2.176, -7.754, 15.64], [2.792, -13.412, 15.687], [1.815, -11.086, 15.638], [0.856, -8.873, 15.706], [0.036, -6.649, 15.686], [5.129, -12.43, 15.704], [4.165, -10.224, 15.644], [-2.709, -13.239, 15.686], [-3.643, -10.89, 15.648], [1.343, -16.626, 15.697], [-0.195, -16.063, 17.475], [-1.112, -13.832, 17.479], [-2.003, -11.591, 17.45], [-2.913, -9.318, 17.479], [2.083, -15.051, 17.448], [1.19, -12.812, 17.474], [0.278, -10.582, 17.476], [-0.661, -8.29, 17.501], [4.342, -14.045, 17.484], [3.437, -11.784, 17.474], [2.546, -9.524, 17.475], [1.643, -7.261, 17.484], [0.742, -5.012, 17.5], [0.495, -14.45, 19.333], [-0.413, -12.192, 19.333], [-1.322, -9.935, 19.333], [-2.23, -7.677, 19.333], [2.766, -13.424, 19.333], [1.858, -11.166, 19.333], [0.949, -8.909, 19.333], [0.041, -6.651, 19.333], [5.037, -12.398, 19.333], [4.129, -10.14, 19.333], [-2.685, -13.218, 19.333], [-3.593, -10.961, 19.333], [1.403, -16.707, 19.333], [-0.186, -16.092, 21.113], [-1.095, -13.834, 21.113], [-2.003, -11.577, 21.113], [-2.912, -9.319, 21.113], [2.085, -15.066, 21.113], [1.176, -12.808, 21.113], [0.268, -10.55, 21.113], [-0.641, -8.293, 21.113], [4.356, -14.039, 21.113], [3.447, -11.782, 21.113], [2.539, -9.524, 21.113], [1.63, -7.267, 21.113], [0.722, -5.01, 21.113]]}, "notes_on_the_results": {"warnings": ["The film lies on a thinner slab than the surface energy is for, and wasn't tried on a thicker one."]}, "run_times": ["search of a film's placings with PET-MAD (142 atoms): 108 s on 16 vCPUs (AMD EPYC).", "r²SCAN+rVV10 relaxation of a slab, 5 runs (52 to 142 atoms): 39 to 2,485 s each on 16 vCPUs (AMD EPYC, Intel Xeon).", "r²SCAN+rVV10 levels of a slab (142 atoms): 99 s on 16 vCPUs (AMD EPYC)."]}